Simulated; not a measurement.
{"series": "Ru(CH3NC(CH3)NCH2)*, on the clean faces of conductors", "what_changes": "the face", "about": "These values are gathered from the members' own records, and the series may have further members that aren't given here. A pair of members is compared in the methods that have both. The methods disagree on it if two put it in opposite orders, each by more than any stated margin, and it's otherwise too close to tell if one is within that margin. Signs are counted likewise. A percentage is null where the mean size is within the margin. Agreement between methods doesn't show that they're right.", "quantities": [{"quantity": "the energy of Ru(solid) + 4 CH4(g) + 2 NH3(g) → Ru(CH3NC(CH3)NCH2)* + 7 H2(g), in eV", "methods_and_checks": ["Plane-wave PAW DFT. rev-vdW-DF2 made the structures and vibrations, from starts that learned potentials proposed, and r²SCAN+rVV10, optB88-vdW and RPBE are single points on those structures. optB88-vdW is close kin to rev-vdW-DF2, so their agreement shows little, and RPBE has no dispersion, so it binds large fragments too weakly. A star marks what is adsorbed. Each fragment is alone in its cell on a clean face, where a film that grows is crowded and rough. Energies are electronic, with no zero-point energy unless they say so. Against 9 binding energies of H, O and small molecules on Ru, Rh and Ir, derived from measurements, the mean absolute error was 0.33 eV (29% of the mean size) in rev-vdW-DF2, 0.49 (43%) in r²SCAN+rVV10, 0.33 (29%) in optB88-vdW and 0.29 (25%) in RPBE. In rev-vdW-DF2, all of them were too strong. RPBE's error is mostly that of NH₃ and two alkanes, which it binds too weakly or not at all. In rev-vdW-DF2, 7 differences between them of over 0.2 eV (0.61 on average) were 25% off, and 100% had the right sign. So rev-vdW-DF2 missed our pass mark (0.2 eV and 25%, with differences under 50% off and 85% right in sign). Trends between faces are barely tested. No measured case had a halogen, a precursor or a large ligand, or was on Mo or a compound. In all 26 whole reactions that were checked against tabulated enthalpies (of metal halides, carbonyls and RuO₄), all four methods put the way from the gaseous precursor to the film too far uphill, by a mean 1.6 to 1.9 eV a molecule (47% to 57% of the mean size). Their spread doesn't show this error, and how it's shared among the steps is unknown."], "members": [{"member": "CsCl-type RuSi(110)", "rev-vdW-DF2": 4.96, "r²SCAN+rVV10": 5.45, "optB88-vdW": 4.84, "RPBE": 6.97}, {"member": "Ru(0001)", "rev-vdW-DF2": 4.3, "r²SCAN+rVV10": 4.72, "optB88-vdW": 4.21, "RPBE": 6.29}, {"member": "Ru(10-11)", "rev-vdW-DF2": 3.5, "r²SCAN+rVV10": 3.95, "optB88-vdW": 3.38, "RPBE": 5.58}, {"member": "Ru(10-15)", "rev-vdW-DF2": 2.86, "r²SCAN+rVV10": 3.27, "optB88-vdW": 2.74, "RPBE": 4.68}, {"member": "RuAl(100)", "rev-vdW-DF2": 4.17, "r²SCAN+rVV10": 4.98, "optB88-vdW": 3.86, "RPBE": 5.61}, {"member": "RuAl(110)", "rev-vdW-DF2": 4.41, "r²SCAN+rVV10": 4.84, "optB88-vdW": 4.35, "RPBE": 6.39}], "agreement": {"margin": 0.05, "all methods but RPBE": {"on_each_member's_sign": {"agree": 6, "disagree": 0}, "on_each_pair's_order": {"agree": 13, "disagree": 2}}, "all methods": {"on_each_member's_sign": {"agree": 6, "disagree": 0}, "on_each_pair's_order": {"agree": 12, "disagree": 2, "too_close_to_tell": 1}}, "r²SCAN+rVV10 against rev-vdW-DF2": {"on_each_member's_sign": {"agree": 6, "disagree": 0}, "on_each_pair's_order": {"agree": 13, "disagree": 2}, "mean_difference": 0.502, "mean_absolute_difference_as_percent_of_the_mean_size": 12.4, "mean_absolute_difference_in_changes_between_members_as_percent_of_their_mean_size": 16.7}, "optB88-vdW against rev-vdW-DF2": {"on_each_member's_sign": {"agree": 6, "disagree": 0}, "on_each_pair's_order": {"agree": 15, "disagree": 0}, "mean_difference": -0.137, "mean_absolute_difference_as_percent_of_the_mean_size": 3.4, "mean_absolute_difference_in_changes_between_members_as_percent_of_their_mean_size": 10.0}, "RPBE against rev-vdW-DF2": {"on_each_member's_sign": {"agree": 6, "disagree": 0}, "on_each_pair's_order": {"agree": 14, "disagree": 0, "too_close_to_tell": 1}, "mean_difference": 1.89, "mean_absolute_difference_as_percent_of_the_mean_size": 46.8, "mean_absolute_difference_in_changes_between_members_as_percent_of_their_mean_size": 28.3}}}]}